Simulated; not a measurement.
{"series": "WI*, on the clean faces of conductors", "what_changes": "the face", "about": "These values are gathered from the members' own records, and the series may have further members that aren't given here. A pair of members is compared in the methods that have both. The methods disagree on it if two put it in opposite orders, each by more than any stated margin, and it's otherwise too close to tell if one is within that margin. Signs are counted likewise. A percentage is null where the mean size is within the margin. Agreement between methods doesn't show that they're right.", "quantities": [{"quantity": "the energy of W(solid) + HI(g) → WI* + 0.5 H2(g), in eV", "methods_and_checks": ["Plane-wave PAW DFT. rev-vdW-DF2 made the structures and vibrations, from starts that learned potentials proposed, and r²SCAN+rVV10, optB88-vdW and RPBE are single points on those structures. optB88-vdW is close kin to rev-vdW-DF2, so their agreement shows little, and RPBE has no dispersion, so it binds large fragments too weakly. A star marks what is adsorbed. Each fragment is alone in its cell on a clean face, where a film that grows is crowded and rough. Energies are electronic, with no zero-point energy unless they say so. Against 9 binding energies of H, O and small molecules on Ru, Rh and Ir, derived from measurements, the mean absolute error was 0.33 eV (29% of the mean size) in rev-vdW-DF2, 0.49 (43%) in r²SCAN+rVV10, 0.33 (29%) in optB88-vdW and 0.29 (25%) in RPBE. In rev-vdW-DF2, all of them were too strong. RPBE's error is mostly that of NH₃ and two alkanes, which it binds too weakly or not at all. In rev-vdW-DF2, 7 differences between them of over 0.2 eV (0.61 on average) were 25% off, and 100% had the right sign. So rev-vdW-DF2 missed our pass mark (0.2 eV and 25%, with differences under 50% off and 85% right in sign). Trends between faces are barely tested. No measured case had a halogen, a precursor or a large ligand, or was on Mo or a compound. In all 26 whole reactions that were checked against tabulated enthalpies (of metal halides, carbonyls and RuO₄), all four methods put the way from the gaseous precursor to the film too far uphill, by a mean 1.6 to 1.9 eV a molecule (47% to 57% of the mean size). Their spread doesn't show this error, and how it's shared among the steps is unknown."], "members": [{"member": "W(110)", "note": "It has a pose 0.33 eV lower in rev-vdW-DF2 that counts as broken, though its W–I distance is only 3.58 Å, so its energy depends on where a bond is taken to end. In DFT 6 of its 7 starts didn't stay whole, and the lowest of those became W* + I*, so this minimum may be a high and short-lived one, whose energy is no guide to how strongly the face binds it.", "rev-vdW-DF2": -0.7, "r²SCAN+rVV10": -0.85, "optB88-vdW": -0.84, "RPBE": -0.6}, {"member": "tetragonal WSi₂(112)", "rev-vdW-DF2": -1.17, "r²SCAN+rVV10": -1.3, "optB88-vdW": -1.24, "RPBE": -1.05}], "agreement": {"margin": 0.05, "all methods but RPBE": {"on_each_member's_sign": {"agree": 2, "disagree": 0}, "on_each_pair's_order": {"agree": 1, "disagree": 0}}, "all methods": {"on_each_member's_sign": {"agree": 2, "disagree": 0}, "on_each_pair's_order": {"agree": 1, "disagree": 0}}, "r²SCAN+rVV10 against rev-vdW-DF2": {"on_each_member's_sign": {"agree": 2, "disagree": 0}, "on_each_pair's_order": {"agree": 1, "disagree": 0}, "mean_difference": -0.14, "mean_absolute_difference_as_percent_of_the_mean_size": 15.0, "mean_absolute_difference_in_changes_between_members_as_percent_of_their_mean_size": 4.3}, "optB88-vdW against rev-vdW-DF2": {"on_each_member's_sign": {"agree": 2, "disagree": 0}, "on_each_pair's_order": {"agree": 1, "disagree": 0}, "mean_difference": -0.105, "mean_absolute_difference_as_percent_of_the_mean_size": 11.2, "mean_absolute_difference_in_changes_between_members_as_percent_of_their_mean_size": 14.9}, "RPBE against rev-vdW-DF2": {"on_each_member's_sign": {"agree": 2, "disagree": 0}, "on_each_pair's_order": {"agree": 1, "disagree": 0}, "mean_difference": 0.11, "mean_absolute_difference_as_percent_of_the_mean_size": 11.8, "mean_absolute_difference_in_changes_between_members_as_percent_of_their_mean_size": 4.3}}}]}